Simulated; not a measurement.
{"formula": "YSn2", "space_group": "Cmcm", "property": "pair of antisites", "of": {"defect": "Sn and Y on each other's sites", "charge": 0}, "method": {"name": "r²SCAN supercell, relaxed in a fixed cell", "program": "dft", "known_error": "It wasn't checked against measurement; in our tests larger cells changed it by up to 0.52 eV, and may change it by more where the two atoms aren't neighbours or leave their sites."}, "notes": ["Two nearby atoms of unlike elements, from among Sn and Y, were exchanged in a supercell of 54 atoms that repeats every 10.6 Å, and all atoms were relaxed in the fixed cell.", "An element's sites are numbered in the order in which the structure lists them.", "The values leave out spin–orbit coupling."], "values": {"energy_to_exchange_two_nearby_atoms_eV": 2.44}, "structure": {"cell": {"a": 4.394, "b": 16.661, "c": 4.323}, "sites": [["Y", "4c", 0, 0.1009, 0.25], ["Sn", "4c", 0, 0.4396, 0.25], ["Sn", "4c", 0, 0.7486, 0.25]], "relaxed_in": "r²SCAN", "starting_structure": "a calculated one from the Materials Project"}, "ground_state": {"method": "r²SCAN", "program": "dft", "energy_above_hull_meV_per_atom": 0, "magnetic_order": "none"}, "notes_on_the_results": {"notes": ["The cheapest pair is Sn2–Y (3.31 Å), whose exchange takes 2.44 eV.", "The mean distance to the atoms that were nearest to each site goes from 3.19 to 3.42 Å with Y on Sn2's site (3 Y and 5 Sn, which end at 3.07 to 4.02 Å) and from 3.28 to 3.38 Å with Sn on Y's site (9 Sn and 1 Y, which end at 2.87 to 3.76 Å). Those atoms are each site's nearest before the swap, and needn't be so afterwards. The distances that shorten by 0.4 Å or more, to under 3.6 Å, are 2 Sn–Y from 3.87 to 3.26 Å, 1 Sn–Y from 4.32 to 3.52 Å and 1 Sn–Y from 4.00 to 3.53 Å. In all, 1 Sn and 1 Y move by 0.8 to 0.9 Å.", "One Y lies 7.3 Å away, about as far as the supercell reaches, yet its bond to one Sn, which is 7.3 Å from the defect, goes from 3.31 to 3.20 Å. So the distortion may be that of the defect and its copies together, and a lone one's may differ. A learned potential (PET-OMat) gave DFT its first guesses, and found no other low minimum by pushing the atoms around this pair, leaving aside any in which it goes back. Also relaxed: Sn2–Y (3.30 Å), 0.17 eV higher; Sn1–Y (3.15 Å), 0.24 eV higher; Sn1–Y (3.47 Å), 1.28 eV higher. That comparison is only on the relaxation's coarser k-points."]}, "run_times": {"this_property": ["The learned potential PET-OMat, relaxations of a supercell with an antisite pair (54 atoms, 4 defect positions): 23 s on 16 vCPUs (AMD EPYC).", "r²SCAN relaxation in a fixed cell, 5 runs (54 atoms, 16 k-points): from 57 s (6 steps) to 2.2 min (8 steps) on 16 vCPUs (Intel Xeon), summing to 6.7 min.", "r²SCAN single point, 2 runs (6 atoms): 8 s (144 k-points) and 33 s (1,152 k-points) on 4 vCPUs (Intel Xeon).", "r²SCAN single point (54 atoms, 128 k-points): 4.0 min on 16 vCPUs (Intel Xeon).", "Together these used 3.0 vCPU-hours.", "Its runs, timed or not, include those on the perfect crystal."]}}